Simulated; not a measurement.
{"fragment": "Cp", "formula": "C5H5", "abbreviations": {"Cp": "cyclopentadienyl, C5H5"}, "face": "δ-Ni₂Si(100)", "about": "Part of a network of reactions for the thermal atomic layer deposition of Ni2Si on itself. The slab was cut from the crystal at rev-vdW-DF2's lattice (a = 5.016, b = 3.715, c = 7.040 Å), and is 6.9 Å thick, with its lowest 44% of atoms held and Ni outermost. In rev-vdW-DF2 it had the lowest surface energy, by only 1 to 3%, of 57 endings of 9 low-index faces that aren't polar, each in its smallest cell, at chemical potentials midway between those of the film's equilibria with its two neighbouring solids. In rev-vdW-DF2's tests of this slab with Cl, CO and an adatom, a finer k-mesh than the energies' moved an energy of adsorption by up to 0.007 eV (0.5%), a wider cell (where the site was the same) by 0.009 eV (0.7%), and more held layers by 0.07 eV (5.0%), where the percentages are of those energies' mean size. The film is taken to be this form of the crystal, though it may grow in another, or be amorphous.", "method": "Plane-wave PAW DFT. rev-vdW-DF2 made the structures and vibrations, from starts that learned potentials proposed, and r²SCAN+rVV10, optB88-vdW and RPBE are single points on those structures. optB88-vdW is close kin to rev-vdW-DF2, so their agreement shows little, and RPBE has no dispersion, so it binds large fragments too weakly. A star marks what is adsorbed. Each fragment is alone in its cell on a clean face, where a film that grows is crowded and rough. Energies are electronic, with no zero-point energy unless they say so. The slab is Ni48Si24, with its lowest 32 atoms held, in a cell of 1.05 nm² by 22.5 Å, with a dipole correction. Its k-mesh is 2×2 shifted for structures and 3×3 for energies, which are extrapolated from a Gaussian smearing of 0.2 eV. Each energy had a search for lower electronic states. rev-vdW-DF2's also tested for a magnet, and the other methods have spin only where it found one. Free molecules and solids were relaxed in rev-vdW-DF2 too, in cells and meshes of their own, and each method has one cutoff for them and the slab. Atoms count as bonded within 1.22 times the sum of their covalent radii plus 0.1 Å, and hollows of different stacking aren't told apart. Wavenumbers are with the slab held still, so by the reduced mass the stretch of a bond to one of its atoms is too low, by up to about half where that atom is much the lighter.", "search": "The learned potential PET-MAD relaxed 112 starts, which were made by docking it at random sites. It then tried 96 changes to the lowest. Another learned potential relaxed 144 more starts. DFT relaxed 5 of the proposed structures.", "known_errors": ["Against 9 binding energies of H, O and small molecules on Ru, Rh and Ir, derived from measurements, the mean absolute error was 0.33 eV (29% of the mean size) in rev-vdW-DF2, 0.49 (43%) in r²SCAN+rVV10, 0.33 (29%) in optB88-vdW and 0.29 (25%) in RPBE. In rev-vdW-DF2, all of them were too strong. RPBE's error is mostly that of NH₃ and two alkanes, which it binds too weakly or not at all. In rev-vdW-DF2, 7 differences between them of over 0.2 eV (0.61 on average) were 25% off, and 100% had the right sign. So rev-vdW-DF2 missed our pass mark (0.2 eV and 25%, with differences under 50% off and 85% right in sign). Trends between faces are barely tested. No measured case had a halogen, a precursor or a large ligand, or was on Mo or a compound.", "A random 75 early fragments were searched again, about three times as hard and from another seed. In rev-vdW-DF2 that found a state over 0.1 eV lower (3% of a mean formation energy) in 6 of them, by at most 0.8 eV. The larger ones among them had had about 50 to 65 starts on PET-MAD, where later ones have 112."], "first_starts_that_became_something_else_on_PET-MAD": {"cyclo[CCHCHCHCH]* + H*": 3}, "formation_energy_eV": {"reaction": "5 CH4(g) → (Cp)* + 7.5 H2(g)", "rev-vdW-DF2": 4.49, "r²SCAN+rVV10": 5.12, "optB88-vdW": 4.56, "RPBE": 6.15, "range": "1.66 eV, 33% of their mean size (0.63 eV without RPBE)", "signs": "agree"}, "in_rev-vdW-DF2": {"bonded": "C to 1 Ni (×5)", "bonds_to_the_slab_Å": {"C1–Ni(s)": [2.12], "C3–Ni(s)": [2.07], "C5–Ni(s)": [2.2], "C7–Ni(s)": [2.17], "C9–Ni(s)": [2.19]}, "own_bonds_Å": {"C1–C3": 1.45, "C3–C5": 1.44, "C5–C7": 1.46, "C1–C9": 1.44, "C7–C9": 1.45}, "bader_charge_e": -0.31, "bader_charges_e": {"C1": -0.11, "C3": -0.13, "C5": -0.14, "C7": -0.11, "C9": -0.13}, "work_function_eV": {"clean": 4.95, "with_it": 4.29}, "d_band_centre_of_the_bonded_atoms_when_clean_eV": -1.48, "largest_move_of_a_slab_atom_Å": 0.6, "wavenumbers_cm-1": "70 82 131 210 269 311 542 564 606 652 722 749 774 826 860 934 944 999 1016 1021 1210 1273 1286 1334 1351 3011 3031 3090 3099 3108", "poses_and_their_eV_above_it_on_the_structures_mesh": [["C to 1 Ni (×4)", -0.01], ["C to 1 Ni (×5)", 0.0], ["C to 1 Ni (×4)", 0.15]], "structure_Å": "C1 0.00 0.00 1.87; H2 -0.41 -0.89 2.34; C3 -0.74 1.25 1.78; H4 -1.70 1.40 2.29; C5 0.21 2.32 1.57; H6 0.04 3.34 1.93; C7 1.55 1.72 1.55; H8 2.43 2.31 1.83; C9 1.41 0.30 1.78; H10 2.20 -0.33 2.18; Ni(s) 0.69 -0.83 0.06; Ni(s) -1.77 1.52 0.01; Ni(s) -0.09 3.34 -0.36; Ni(s) 2.40 0.99 -0.31"}, "run_times": ["a search for a fragment's poses with the learned potential PET-MAD (82 atoms): 572 s on 16 vCPUs (AMD EPYC).", "relaxations with a learned potential, and not DFT (82 atoms): 24 s on one shared H100.", "rev-vdW-DF2 relaxation of a slab, 6 runs (72 to 82 atoms): 23 to 200 s each on 16 vCPUs (AMD EPYC).", "rev-vdW-DF2 single point on a slab, with a search for lower electronic states, 4 runs (72 to 82 atoms): 21 to 241 s each on 16 vCPUs (AMD EPYC).", "r²SCAN+rVV10 single point on a slab, with a search for lower electronic states, 2 runs (72 to 82 atoms): 89 to 136 s each on 16 vCPUs (AMD EPYC).", "optB88-vdW single point on a slab, with a search for lower electronic states, 2 runs (72 to 82 atoms): 32 to 54 s each on 16 vCPUs (AMD EPYC).", "RPBE single point on a slab, with a search for lower electronic states, 2 runs (72 to 82 atoms): 26 to 29 s each on 16 vCPUs (AMD EPYC).", "rev-vdW-DF2 force constants of an adsorbate by finite differences in the DFT code, 2 runs (82 atoms): 339 to 350 s each on 16 vCPUs (AMD EPYC)."]}